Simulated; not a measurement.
{"material": "amorphous As₁₅Sn₉Se₆₉Te₇", "family": "selector and phase-change alloys", "design": {"base": "Se", "second": "Sn", "second_percent": 9, "third": "Te", "third_percent": 7, "fourth": "As", "fourth_percent": 15}, "nominal_atomic_percent": {"As": 15.0, "Se": 69.0, "Sn": 9.0, "Te": 7.0}, "method": "One cell of this glass, which learned potentials quenched from the melt and DFT then relaxed. One cell's values scatter about the glass's. The melts were cooled under a load, which was chosen to bring six trial glasses near their measured densities. So fast a quench leaves more disorder than a real glass has, and the composition may really crystallise or unmix. VASP then calculated the cells in r²SCAN+rVV10 at one k-point, without spin. A cell counts as relaxed if no force is over 0.15 eV/Å. A learned potential proposes how the ions follow a strain or a field, and directions in which it slides are pinned. That can leave one cell's modulus a fifth too high. The moduli are Voigt's averages, an upper bound. Neighbours are counted within 0.4 Å of the sum of their covalent radii but not across four-membered rings, and their means are over the atoms. The mean bond length averages each kind of bond's median. The formation energy is from the elements' crystals and molecules, whose runs had their own cutoff and k-meshes, with no correction. The electrons' responses are plain r²SCAN's. The spectrum is of independent electrons on a finer mesh, with the empty bands raised by HSE06's shift. Tauc's line is fitted where α is 100,000 to 400,000 per cm. The index is at 1550 nm, from that spectrum alone. The index leaves out the defects' absorption, below the Tauc gap or under 0.25 eV in r²SCAN. A nearly gapless cell's index can be a fifth from the others'.", "check_against_measurements": {"summary": "Against measurements on chalcogenide films and glasses, this method's mean error, and its root-mean-square error in a change, were: density 3% low and 4% (32 cases, and 1 with no value); Young's modulus 14% low and 20% (32 cases); index 7% high and 11% (18 cases); dielectric constant κ 4% high and 24% (8 cases, and 2 with no value); Tauc gap 22% low and 29% (27 cases). Over amorphous materials of all sorts, they were 1% high and 2% for 50 bond lengths, and 1% high and 13% for 53 coordination numbers. Between like materials the Tauc gap did no better than predicting no change. There were too few cases to judge dielectric constant κ. No formation energy or thermal conductivity was compared.", "properties": {"density": {"bar": "met", "least_change_taken_as_resolved": "10%"}, "Young's modulus": {"bar": "missed, with an error in a change of 20%, against a bar of 13% and 44% for predicting no change", "least_change_taken_as_resolved": "22%"}, "refractive index": {"bar": "missed, with an error in a change of 11%, against a bar of 3.5% and 22% for predicting no change", "least_change_taken_as_resolved": "13%"}, "mean bond length": {"bar": "missed, with an error in a change of 2.7% among films, against a bar of 2% and 22% for predicting no change", "least_change_taken_as_resolved": "4%"}, "mean coordination number": {"bar": "missed, with an error in a change of 13% (15% among films), against a bar of 10% and 69% for predicting no change", "least_change_taken_as_resolved": "17%"}}, "failed": {"Tauc gap, between like materials": "an error in a change of 29%, against a bar of 9% and 24% for predicting no change"}}, "atoms_in_the_cell": {"As": 16, "Se": 71, "Sn": 9, "Te": 7}, "density_g_per_cm3": 4.717, "youngs_modulus_gpa": 17.552, "mean_coordination": 2.427, "mean_bond_length_angstrom": 2.497, "formation_energy_ev_per_atom": -0.062, "bulk_modulus_gpa": 13.506, "shear_modulus_gpa": 6.838, "failures": [], "structure_from_the_learned_potential": {"cubic_cell_side_angstrom": 14.529, "positions_angstrom": {"As": [[7.614, 3.908, 8.502], [10.671, 5.962, 8.834], [0.499, 13.996, 9.544], [11.911, 14.003, 3.62], [0.836, 3.556, 6.349], [1.241, 2.104, 0.853], [9.146, 3.931, 2.934], [4.984, 12.448, 3.473], [4.82, 8.23, 0.452], [14.192, 7.73, 5.78], [13.469, 11.202, 2.128], [5.732, 10.507, 11.84], [0.477, 4.669, 12.731], [3.183, 4.227, 10.094], [2.863, 11.07, 10.495], [14.22, 6.065, 8.85]], "Se": [[4.789, 5.888, 1.081], [8.508, 4.195, 5.256], [5.331, 9.431, 5.828], [0.415, 9.99, 5.618], [2.894, 6.241, 4.671], [9.548, 7.761, 9.956], [6.142, 8.35, 3.94], [10.203, 1.008, 1.228], [8.651, 6.165, 2.252], [11.641, 12.278, 12.23], [1.058, 4.844, 4.27], [2.82, 2.638, 2.656], [11.845, 2.361, 11.469], [2.708, 0.452, 9.416], [12.332, 7.94, 4.239], [11.015, 8.45, 13.209], [3.701, 5.974, 11.654], [8.956, 12.305, 2.616], [8.967, 1.952, 5.861], [4.315, 9.199, 2.583], [13.489, 1.055, 8.512], [12.364, 12.076, 8.646], [14.2, 13.16, 3.362], [6.265, 0.012, 3.543], [11.178, 13.013, 5.692], [7.066, 1.664, 9.23], [5.894, 6.929, 8.236], [4.69, 12.568, 7.248], [3.408, 12.855, 5.254], [11.212, 10.727, 5.241], [2.701, 10.687, 12.902], [0.795, 3.875, 10.437], [12.454, 5.817, 10.504], [2.046, 14.325, 13.017], [8.013, 3.713, 12.924], [6.425, 5.447, 9.973], [13.307, 4.547, 7.189], [8.911, 7.672, 5.68], [1.562, 6.778, 12.247], [11.959, 5.649, 3.794], [10.079, 11.677, 0.651], [0.546, 6.367, 1.303], [11.685, 0.657, 9.932], [8.0, 10.971, 8.239], [12.941, 8.094, 7.825], [11.557, 8.569, 0.965], [0.988, 9.913, 2.529], [11.03, 11.149, 10.286], [1.04, 8.549, 0.603], [3.155, 13.072, 1.984], [12.282, 1.546, 4.83], [8.146, 10.496, 11.542], [5.347, 1.112, 14.086], [13.399, 1.411, 13.025], [4.655, 9.547, 9.933], [11.211, 4.783, 14.127], [9.714, 3.935, 9.702], [14.151, 12.573, 0.237], [13.937, 3.181, 2.032], [8.556, 14.486, 12.356], [5.382, 12.804, 11.129], [6.096, 12.019, 0.427], [2.993, 5.403, 7.99], [7.585, 7.294, 13.195], [7.073, 2.995, 2.016], [2.315, 3.719, 13.924], [1.105, 12.855, 7.554], [1.237, 9.324, 9.882], [7.19, 8.733, 0.448], [0.064, 1.469, 5.405], [2.872, 1.413, 11.58]], "Sn": [[8.021, 1.601, 14.334], [8.211, 12.232, 13.476], [14.433, 10.571, 8.086], [4.231, 12.951, 13.431], [12.062, 2.505, 0.384], [8.065, 8.336, 7.936], [4.455, 0.832, 1.93], [7.189, 5.282, 0.298], [12.494, 6.193, 1.319]], "Te": [[14.074, 11.342, 12.492], [6.861, 11.575, 6.047], [13.186, 8.532, 11.93], [5.014, 4.828, 4.584], [6.804, 0.893, 6.755], [8.969, 10.034, 4.059], [4.489, 3.5, 6.964]]}}, "structure_relaxed_by_dft": {"cubic_cell_side_angstrom": 14.56, "positions_angstrom": {"As": [[7.6, 4.003, 8.538], [10.689, 6.003, 8.821], [0.458, 14.135, 9.487], [11.933, 14.049, 3.635], [0.879, 3.558, 6.512], [1.25, 2.156, 0.86], [9.184, 3.934, 2.962], [4.939, 12.41, 3.399], [4.914, 8.184, 0.334], [14.266, 7.726, 5.864], [13.518, 11.275, 2.133], [5.718, 10.52, 11.872], [0.497, 4.699, 12.793], [3.168, 4.234, 10.065], [2.843, 11.147, 10.582], [14.259, 6.104, 8.946]], "Se": [[4.864, 5.878, 1.072], [8.473, 4.124, 5.285], [5.337, 9.259, 5.705], [0.399, 10.025, 5.705], [2.97, 6.229, 4.668], [9.568, 7.82, 9.953], [6.144, 8.304, 3.761], [10.327, 0.981, 1.153], [8.632, 6.162, 2.291], [11.679, 12.338, 12.293], [1.169, 4.77, 4.386], [2.855, 2.597, 2.668], [11.926, 2.389, 11.568], [2.708, 0.472, 9.355], [12.45, 7.956, 4.274], [11.086, 8.557, 13.334], [3.701, 6.008, 11.607], [9.058, 12.347, 2.577], [8.939, 1.876, 5.899], [4.311, 9.182, 2.434], [13.406, 1.11, 8.493], [12.286, 12.044, 8.673], [14.202, 13.139, 3.534], [6.228, 14.538, 3.51], [11.045, 13.113, 5.7], [7.041, 1.753, 9.256], [5.934, 7.007, 8.254], [4.456, 12.287, 7.141], [3.277, 12.739, 5.12], [11.144, 10.816, 5.365], [2.706, 10.694, 12.983], [0.809, 3.858, 10.506], [12.435, 5.82, 10.519], [2.064, 14.403, 12.983], [8.017, 3.665, 12.904], [6.499, 5.574, 10.028], [13.366, 4.626, 7.233], [9.012, 7.707, 5.708], [1.594, 6.811, 12.259], [11.939, 5.695, 3.831], [10.125, 11.69, 0.588], [0.546, 6.439, 1.365], [11.737, 0.634, 10.077], [7.832, 11.02, 8.23], [12.995, 8.093, 7.893], [11.579, 8.595, 1.078], [0.983, 9.982, 2.581], [11.095, 11.09, 10.416], [1.02, 8.619, 0.65], [3.149, 13.094, 1.858], [12.296, 1.613, 4.788], [8.098, 10.542, 11.431], [5.379, 1.083, 14.08], [13.596, 1.544, 13.087], [4.58, 9.588, 9.961], [11.254, 4.824, 14.178], [9.739, 3.948, 9.676], [14.286, 12.636, 0.251], [13.998, 3.223, 2.094], [8.59, 14.465, 12.349], [5.291, 12.832, 11.184], [6.156, 11.949, 0.355], [2.899, 5.38, 7.921], [7.724, 7.24, 13.234], [7.159, 2.925, 1.985], [2.34, 3.811, 14.022], [1.047, 12.915, 7.523], [1.181, 9.404, 9.964], [7.293, 8.704, 0.437], [0.004, 1.494, 5.519], [2.994, 1.387, 11.531]], "Sn": [[8.099, 1.561, 14.332], [8.251, 12.204, 13.444], [14.43, 10.637, 8.147], [4.209, 12.977, 13.53], [12.156, 2.555, 0.392], [8.108, 8.4, 7.918], [4.469, 0.812, 1.881], [7.248, 5.232, 0.279], [12.529, 6.214, 1.362]], "Te": [[14.141, 11.414, 12.548], [6.722, 11.48, 5.978], [13.286, 8.628, 12.116], [5.149, 4.873, 4.631], [6.723, 0.979, 6.797], [9.002, 10.067, 4.047], [4.487, 3.487, 6.957]]}}, "run_times": ["melt and quench on a learned NEP in LAMMPS, and an anneal on PET-MAD-S 1.6, 6 runs (97 to 103 atoms): 721 to 1,012 s each on 4 vCPUs (Intel Xeon).", "r²SCAN+rVV10 relaxation in VASP, 6 runs (97 to 103 atoms): 439 to 2,125 s each on 16 vCPUs (AMD EPYC, Intel Xeon).", "a step, with no result, 4 runs: 68 to 127 s each on 16 vCPUs (AMD EPYC, Intel Xeon).", "r²SCAN+rVV10 elastic constants in VASP, 6 runs (97 to 103 atoms): 831 to 3,251 s each on 16 vCPUs (AMD EPYC, Intel Xeon).", "HSE06 levels in VASP, 4 runs (97 to 103 atoms): 209 to 291 s each on 16 vCPUs (AMD EPYC, Intel Xeon).", "r²SCAN optical spectrum in VASP, 4 runs (97 to 103 atoms): 381 to 882 s each on 16 vCPUs (AMD EPYC)."]}